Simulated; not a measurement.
{"material": "P2₁/m TaSe₃(001) on Pm-3m SmRh(110)", "family": "joints between two conductors", "design": {"substrate": "SmRh", "film": "TaSe3", "fit": 1}, "method": "One abrupt interface between two stoichiometric slabs in vacuum, at 0 K, with the film strained to the substrate. Indices are on the axes of each space group's standard setting. Each crystal was relaxed beforehand in r²SCAN+rVV10 in VASP. The learned potential PET-MAD ranked its faces and endings, and with D3 chose the arrangement, and but for magnetic metals and some other magnets set the film's thinning and inner displacements and each slab's far face, which DFT holds as they are. r²SCAN+rVV10 in our DFT code (PAW, 480 eV, dipole correction) relaxed up to 6 Å on each side of the interface, and the same atoms of each slab alone, for up to three pairs of endings. The values are those of the pair with the highest work of separation less the cost of its two cuts, which is the potential's less what the bare slabs gain in DFT.", "check_against_measurements": {"summary": "The works were compared with published values for 30 pairs. The 6 pairs of solid elements, whose values rest on estimated surface energies, were 0.27 J/m² off (root mean square), but the 24 of a metal on a carbide, nitride or boride, mostly measured as liquid drops and then raised by 28% (the median by which the solid metals' calculated surface energies exceed their liquids' measured surface tensions), were 1.3 J/m² too high on average, and their differences hardly beat predicting none (1.15 against 1.26 J/m²). The work functions of 41 faces, nearly all of elements, were 0.31 eV off, and 0.11 eV too low on average. Works between other compounds, and the distance, are unchecked. About a fifth of the library was added after this comparison: most of its magnets, ordered alloys and semimetals, every crystal of over 24 atoms, and those with Pr, Nd or a noble gas.", "properties": {"work of separation": {"bar": "missed, with an error in a change of 1.18 J/m², against a bar of 0.45 and 1.44 for predicting no change", "least_change_taken_as_resolved": "1.45 J/m²"}, "contact potential": {"bar": "missed, with an error in a change of 0.41 eV, against a bar of 0.30 and 0.82 for predicting no change", "least_change_taken_as_resolved": "0.45 eV"}}}, "warnings": ["The 4f electrons of Sm are held in the core, as for a trivalent atom, by pslibrary's PAW files with an added f projector that was set by agreement with VASP.", "Nothing tests how far the two crystals would react in time, or whether this interface could be grown. Other faces, endings or oxygen contents can give very different values."], "caution": "Some of these results are doubtful; see the notes after them.", "substrate": {"formula": "SmRh", "space_group": "Pm-3m", "lattice_lengths_A": [3.468, 3.468, 3.468], "face": "(110)", "cells_in_the_ending": 1, "outer_planes_before_relaxing": "SmRh, SmRh at 2.5 Å", "on_the_relaxed_bare_face": "each element's outermost atom lies at a depth of 0.0 Å for Sm and 0.3 Å for Rh", "bare_work_function_eV": 3.46}, "film": {"formula": "TaSe3", "space_group": "P2_1/m", "lattice_lengths_A": [9.876, 3.516, 10.539], "face": "(001)", "cells_in_the_ending": 1, "outer_planes_before_relaxing": "Se, Se₂ at 0.6 Å, Ta at 1.1 Å, Ta at 2.5 Å", "on_the_relaxed_bare_face": "each element's outermost atom lies at a depth of 0.0 Å for Se and 1.5 Å for Ta", "note": "The lattice lengths are the unstrained crystal's, and the bare levels the strained film's.", "bare_work_function_eV": 5.7}, "fit": "1 cell of TaSe₃(001) on 2 of SmRh(110), with [010] along [001], in 34.0 Å² and 52 atoms; the film is strained by −0.7% and −1.4% in the plane and +2.0% along its normal", "values": {"work_of_separation_J_per_m2": 1.99, "shortest_distance_across_A": 2.43, "contact_potential_eV": 2.24}, "standard_errors": {}, "definitions": {"work_of_separation_J_per_m2": "The energy to part the interface into two relaxed slabs, with the film still strained.", "shortest_distance_across_A": "The shortest distance between an atom of the substrate and one of the film.", "contact_potential_eV": "The film's work function less the substrate's, on the bare faces that join."}, "search": ["the learned potential PET-MAD, with D3's dispersion, relaxed 32 placings, and has a work of separation of 2.18 J/m² for this one", "SmRh ends, before relaxing and in one cell of its face, in SmRh, SmRh at 2.5 Å", "TaSe₃ ends, before relaxing and in one cell of its face, in Se, Se₂ at 0.6 Å, Ta at 1.1 Å, Ta at 2.5 Å", "the potential has no spin, and was given Y in place of Sm"], "other_endings": [], "bonding": "shortest distance across 2.43 Å (Se–Rh, the film's atom first); contacts within 1.17 times their covalent radii and 0.7 Å of both atoms' shortest: Se–Rh 2.9 per nm² at 2.43 Å, Se–Sm 17.6 per nm² at 3.01–3.63 Å", "structure": {"cell_A": [[3.468, 0.0, 0.0], [0.0, 9.809, 0.0], [0.0, 0.0, 44.8]], "symbols": "Sm Rh Sm Rh Sm Rh Sm Rh Sm Rh Sm Rh Sm Rh Sm Rh Sm Rh Sm Rh Se Se Se Ta Ta Se Se Se Se Se Se Ta Ta Se Se Se Se Se Se Ta Ta Se Se Se Se Se Se Ta Ta Se Se Se", "substrate_atoms": 20, "positions_from_the_learned_potential_A": [[0.0, 0.0, 7.15], [1.74, 2.44, 7.38], [0.0, 2.45, 9.55], [1.73, 9.81, 9.46], [0.0, 0.0, 11.89], [1.73, 2.45, 11.89], [3.46, 2.43, 14.22], [1.73, 0.0, 14.31], [3.46, 0.04, 16.75], [1.62, 2.34, 16.4], [0.0, 4.9, 7.15], [1.74, 7.35, 7.38], [0.0, 7.36, 9.55], [1.73, 4.9, 9.46], [0.0, 4.9, 11.89], [1.73, 7.36, 11.89], [3.47, 7.34, 14.24], [1.74, 4.88, 14.28], [0.03, 4.76, 16.73], [1.73, 7.07, 16.35], [0.12, 2.87, 37.65], [0.13, 5.95, 36.81], [1.86, 8.75, 36.51], [1.87, 4.04, 36.17], [0.13, 7.8, 34.78], [0.13, 3.05, 34.49], [1.86, 9.72, 34.24], [1.87, 5.95, 34.09], [0.13, 7.72, 32.04], [0.13, 3.96, 31.92], [1.86, 0.75, 31.6], [1.86, 5.87, 31.34], [0.13, 9.6, 29.89], [0.13, 4.86, 29.62], [1.87, 7.68, 29.3], [1.86, 1.43, 28.76], [0.13, 9.24, 27.08], [0.13, 2.99, 26.54], [1.87, 5.81, 26.22], [1.86, 1.07, 25.96], [0.13, 4.8, 24.5], [0.13, 0.11, 24.26], [1.86, 6.72, 23.91], [1.87, 2.95, 23.81], [0.15, 4.73, 21.73], [0.13, 1.12, 21.53], [1.85, 7.78, 21.52], [1.9, 2.88, 20.85], [0.11, 6.86, 19.85], [0.34, 2.2, 18.76], [1.86, 5.0, 19.1], [1.8, 8.29, 18.48]], "relaxed_positions_A": [[0.0, 0.0, 7.15], [1.74, 2.44, 7.38], [0.0, 2.45, 9.55], [1.73, 9.81, 9.46], [0.0, 0.0, 11.89], [1.73, 2.45, 11.89], [3.49, 2.4, 14.27], [1.75, -0.05, 14.4], [3.51, 0.06, 17.0], [1.77, 2.21, 16.45], [0.0, 4.9, 7.15], [1.74, 7.35, 7.38], [0.0, 7.36, 9.55], [1.73, 4.9, 9.46], [0.0, 4.9, 11.89], [1.73, 7.36, 11.89], [3.49, 7.33, 14.35], [1.75, 4.8, 14.29], [0.04, 4.6, 16.97], [1.76, 6.75, 16.42], [0.07, 3.0, 38.0], [0.07, 6.08, 37.16], [1.81, 8.88, 36.86], [1.81, 4.17, 36.52], [0.07, 7.93, 35.13], [0.07, 3.17, 34.84], [1.81, 9.85, 34.59], [1.81, 6.08, 34.44], [0.07, 7.85, 32.39], [0.07, 4.09, 32.27], [1.8, 0.88, 31.94], [1.8, 6.0, 31.69], [0.07, 9.73, 30.24], [0.07, 4.99, 29.97], [1.81, 7.81, 29.65], [1.8, 1.56, 29.11], [0.07, 9.36, 27.43], [0.07, 3.12, 26.89], [1.81, 5.93, 26.57], [1.81, 1.2, 26.31], [0.07, 4.93, 24.85], [0.07, 0.23, 24.61], [1.8, 6.84, 24.26], [1.81, 3.07, 24.16], [0.07, 4.77, 22.1], [0.07, 1.05, 22.09], [1.8, 7.8, 21.68], [1.8, 2.88, 21.37], [0.06, 6.72, 20.13], [0.07, 2.02, 19.52], [1.8, 4.82, 19.44], [1.79, 7.94, 18.54]], "largest_force_eV_per_A": 0.036}, "notes_on_the_results": {"known_limit": "Where our DFT code holds a lanthanide's 4f shell in the core, it uses pslibrary's PAW files with an added f projector. That projector was set by agreement with VASP, so a repeat in VASP isn't wholly independent. "}, "run_times": ["structure search with the learned potential PET-MAD and D3 (52 atoms): 108 s on 16 vCPUs (Intel Xeon).", "r²SCAN+rVV10 relaxation of a slab in our DFT code, 3 runs (20 to 52 atoms): 44 to 292 s each on 16 vCPUs (AMD EPYC).", "r²SCAN+rVV10 single point of a slab in our DFT code, 3 runs (20 to 52 atoms): 21 to 104 s each on 16 vCPUs (AMD EPYC)."]}